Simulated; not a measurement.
{"formula": "TiSiO4", "space_group": "F-43m", "property": "point defect", "of": {"defect": "N on O's site"}, "method": {"name": "HSE06 supercell at one k-point, with the atoms held where r²SCAN left them after a search in PBEsol, and corrected for its size", "program": "VASP 6.6.1, with our DFT code for the band gap and the permittivities, and pydefect 0.10.1 for the correction"}, "notes": ["Charges from +1 to −1 were calculated, in a supercell of 48 atoms whose images lie 11.2 Å apart. There, at one mean-value k-point, away from Γ, VASP relaxed ten defect structures with PBEsol, and then, with r²SCAN, the best at each charge that the defect held. A relaxation stops, often at its first step in the second functional, once it is predicted to gain under 4 meV more in the first or 8 meV in the second, and that gain is counted. One that runs out of steps may have up to 50 meV left. The size correction (after Kumagai and Oba) uses a static permittivity of 4.7.", "Each charge's spin was chosen at a k-point that splits degenerate levels, and in PBEsol unless another came close there, so a higher one may be the true one. Only the nearest neighbours are listed, so longer bonds may be left out.", "In such a compound of Ti, HSE06's gap may be too wide as well as too narrow, and the levels' depths err with it.", "The remaining notes are on the crystal's structure and ground state.", "In a wide-gap oxide of Ti, V, Nb, Ta, Mo or W, the gap in r²SCAN is typically 0 to 15% below the measured edge of absorption, by our tests."], "values": {"host_band_gap_eV": 5.86, "stable_charges": [1, 0, -1], "transition_levels": [{"charges": "+1/0", "above_valence_band_eV": 1.39, "below_conduction_band_eV": 4.47}, {"charges": "0/-1", "above_valence_band_eV": 3.05, "below_conduction_band_eV": 2.81}]}, "structure": {"cell": {"a": 7.89}, "sites": [["Ti", "4a", 0, 0, 0], ["Si", "4c", 0.25, 0.25, 0.25], ["O", "16e", 0.1316, 0.1316, 0.1316]], "relaxed_in": "r²SCAN", "starting_structure": "a calculated one from the Alexandria database"}, "ground_state": {"method": "r²SCAN", "program": "our DFT code", "energy_above_hull_meV_per_atom": 85, "magnetic_order": "none"}, "notes_on_the_results": {"notes": ["VASP then ran HSE06 on three of the defect's structures and on the perfect cell, with the atoms held. Those are the states that were stable in r²SCAN or might become so, and the hybrid hasn't tested any other charge. The valence-band top is the perfect cell's highest level, moved by r²SCAN's step from its k-point to the true top, and the gap of 5.9 eV is HSE06's by our DFT code.", "As the Fermi level rises through the gap, the defect's charge goes from +1 to 0, then −1. (+1/0) lies 1.39 eV above the valence-band top and 4.47 eV below the conduction-band bottom. (0/−1) lies 3.05 eV above the valence-band top and 2.81 eV below the conduction-band bottom.", "Counting from the valence-band top, the study from r²SCAN's energies, in the same gap, has (+1/0) at 1.27 eV; (0/−1) at 3.04 eV.", "At a charge of −1, it has 1 Si at 1.65 Å and 1 Ti at 1.76 Å, where O had 1 Si at 1.62 Å and 1 Ti at 1.80 Å, and lies 0.5 Å off the site. At a charge of 0, with one unpaired electron and 82% of the atoms' spin on one N, it has 1 Si at 1.72 Å and 1 Ti at 1.90 Å, where O had 1 Si at 1.62 Å and 1 Ti at 1.80 Å, and lies 0.5 Å off the site. At a charge of +1, with two unpaired electrons and 78% of the atoms' spin on one N, it has 1 Si at 1.77 Å and 1 Ti at 2.03 Å, where O had 1 Si at 1.62 Å and 1 Ti at 1.80 Å."], "on_the_method": {"known_error": "Only two deep acceptors' levels were checked, which were 0.06 and 0.13 eV deeper than measured."}}, "run_times": {"this_property": ["Our DFT code, r²SCAN single point (6 atoms, 4×4×4 k-mesh): 4 s on 4 vCPUs (AMD EPYC).", "Our DFT code, HSE06 single point (6 atoms, 4×4×4 k-mesh): 13 s on 16 vCPUs (AMD EPYC).", "Our DFT code, r²SCAN single point with band energies (6 atoms, 6×6×6 k-mesh, bands at 4 k-points): 5 s on 4 vCPUs (AMD EPYC).", "Our DFT code, r²SCAN DFPT Γ-point phonons, permittivity and Born charges with their ground state (6 atoms, 4×4×4 k-mesh, further k-points of its own for the field's response): 20 s on 4 vCPUs (AMD EPYC).", "pydefect, finite-size charge corrections, 10 runs: 2 to 3 s each on 4 vCPUs (AMD EPYC), summing to 21 s.", "Its runs, timed or not, include those on the perfect crystal, and the semilocal search for the defect's structures."]}}